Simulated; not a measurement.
{"formula": "GaN", "space_group": "P6_3mc", "property": "a dopant's or impurity's charge states, levels and formation energy", "of": {"defect": "Sb on Ga's site"}, "series": ["Guests on Ga's site in GaN (P6_3mc)", "Sb on Ga's site in different crystals"], "results": {"r²SCAN": {"method": {"name": "r²SCAN supercell at one k-point, searched from several starting structures in PBEsol, corrected for its size, and set against HSE06's band edges, with the energies of the states that are stable or nearly so from a larger supercell of 140 atoms", "program": "VASP 6.6.1 for the supercells and the alignment of the band edges, and our DFT code for the host's permittivities, gap in HSE06 and competing phases, with our own scripts for the search, the relaxations and the size correction", "known_error": "As it's run here, against 16 measured levels of s and p elements on a site (12 in Si or Ge), this method was 0.09 eV off on average, or 7% of the gap (34% at worst), where guessing mid-gap is 31% off. That passed our mark. It gave no value for 2 more. The tests of the method as it's run here weren't blind: the calculation, and our rules for which values count, were refined after results on those cases had been seen, though nothing was fitted to them. Formation energies were checked only for 8 interstitial 3d metals in Si, and were 0.43 eV (16%) from measured ones on average, and mostly too low.", "formation_energies": "They are VASP's, all lowered by 0.02 eV, which is our DFT code's difference from it on single points at a charge of +2, each with its own elements. That is because VASP's PAW files here are lighter."}, "values": {"host_band_gap_in_HSE06_eV": 3.21, "stable_charges": [2, 1, 0], "further_charges_may_be_stable": true, "transition_levels": [{"charges": "+2/+1", "above_valence_band_eV": 2.47, "below_conduction_band_eV": 0.75}, {"charges": "+1/0", "above_valence_band_eV": 2.79, "below_conduction_band_eV": 0.42}], "formation_energy_with_fermi_level_at_valence_band_top_eV": {"+2": -0.26, "+1": 2.2, "0": 5.0}, "formation_energy_with_fermi_level_in_mid_gap_eV": 2.95, "growth_for_these_energies": {"favours_the_defect": "most", "chemical_potentials_from_elements_at_0_K_eV": {"Sb": -0.2, "Ga": -0.27}, "in_equilibrium_with": ["N₂ gas at 1000 K and 1 bar", "solid GaSb from the Materials Project"]}, "unpaired_electrons": {"+2": 0, "+1": 1, "0": 0}, "capture_of_a_carrier": {"charge_before": 1, "captures": "hole", "zero_phonon_line_eV": 2.47, "relaxation_energy_eV": 0.64, "mean_phonon_energy_meV": 75, "huang_rhys_factor": 8.6, "classical_barrier_to_nonradiative_capture_eV": 1.29, "emission_peak_if_radiative_eV": 1.82, "emission_width_at_300_K_eV": 0.55}}, "bader_charges": {"method": "Bader's partition of r²SCAN's density in our DFT code, on VASP's structures and spins, in units of e. They are usually much smaller than formal charges.", "by_the_cell's_charge": {"+2": {"guest": 2.4, "atom_that_it_replaces": 1.67, "nearest_neighbours": [{"element": "N", "count": 4, "mean_charge": -1.61, "in_the_perfect_crystal": -1.67}]}, "+1": {"guest": 1.96, "atom_that_it_replaces": 1.67, "nearest_neighbours": [{"element": "N", "count": 4, "mean_charge": -1.61, "in_the_perfect_crystal": -1.67}]}, "0": {"guest": 1.55, "atom_that_it_replaces": 1.67, "nearest_neighbours": [{"element": "N", "count": 3, "mean_charge": -1.64, "in_the_perfect_crystal": -1.67}]}}}, "second_code": {"method": "Our DFT code repeated the stable states in r²SCAN as single points on VASP's structures and spins, with its own PAW files and its own energies of the elements. It then searched each for a lower electronic state, with the spin free and the atoms held. The structures, the band edges, any change in a larger supercell and any hydrogen-like estimate are taken from the first calculation, so those aren't checked.", "levels_above_valence_band": {"(+2/+1)": {"VASP_eV": 2.47, "dft_eV": 2.5, "difference_as_percent_of_the_gap": 1.2}, "(+1/0)": {"VASP_eV": 2.79, "dft_eV": 2.77, "difference_as_percent_of_the_gap": -0.6}}, "formation_energy_from_the_elements_in_mid_gap": {"VASP_eV": 3.04, "dft_eV": 3.02, "difference_as_percent": -0.7}, "search_by_charge": {"+2": "It found no state more than 0.05 eV lower.", "+1": "It found no state more than 0.05 eV lower.", "0": "It found no state more than 0.05 eV lower."}}, "g0w0": {"method": "Our DFT code ran G₀W₀ from r²SCAN, without spin–orbit coupling, on the host's own cell, with a k-mesh of 5×5×3, and on the defect's closed shells, with the supercell's 72 sites and one k-point. A closed shell's quasiparticle gives the level with the atoms held, and our own code corrects that for the cell's size, taking its charge as a point. VASP's energy of the relaxation that follows is added where an electron leaves, and subtracted where one arrives. A level that takes several electrons at once is the mean of its steps. These levels weren't converged in the cell's size or checked against measurements, and a d or f level can depend strongly on the functional from which G₀W₀ starts.", "host's_gap_eV": 3.54, "levels": {"(+2/+1)": {"r²SCAN's_level_as_percent_of_HSE06's_gap": 77, "G₀W₀'s_level_above_its_valence_band_eV": 2.68, "as_percent_of_its_gap": 76, "steps": [{"from_charge": 2, "to_charge": 1, "G₀W₀'s_level_with_the_atoms_held_eV": 3.13, "r²SCAN's_relaxation_energy_eV": 0.51, "change_in_a_larger_supercell_eV": 0.06}]}, "(+1/0)": {"r²SCAN's_level_as_percent_of_HSE06's_gap": 87, "G₀W₀'s_level_above_its_valence_band_eV": 2.81, "as_percent_of_its_gap": 79, "steps": [{"from_charge": 0, "to_charge": 1, "G₀W₀'s_level_with_the_atoms_held_eV": 1.55, "r²SCAN's_relaxation_energy_eV": 1.19, "change_in_a_larger_supercell_eV": 0.07}]}}}}, "HSE06": {"method": {"name": "HSE06 supercell at one k-point, with the atoms relaxed from where r²SCAN left them after a search in PBEsol, and corrected for its size, with r²SCAN's changes of energy in a larger supercell of 140 atoms", "program": "Our DFT code, after the semilocal runs in VASP 6.6.1, with our own scripts for the search, the relaxations and the size correction", "known_error": "As it's run here, against 18 measured levels of s and p elements on a site (13 in Si or Ge), this method was 0.08 eV off on average, or 9% of the gap (36% at worst), and mostly too high, where guessing mid-gap is 32% off. That passed our mark. The tests of the method as it's run here weren't blind: the calculation, and our rules for which values count, were refined after results on those cases had been seen, though nothing was fitted to them."}, "values": {"host_band_gap_eV": 3.21, "stable_charges": [2, 1, 0], "further_charges_may_be_stable": true, "transition_levels": [{"charges": "+2/+1", "above_valence_band_eV": 2.65, "below_conduction_band_eV": 0.56}, {"charges": "+1/0", "above_valence_band_eV": 2.73, "below_conduction_band_eV": 0.48}], "capture_of_a_carrier": {"charge_before": 1, "captures": "hole", "zero_phonon_line_eV": 2.65, "relaxation_energy_eV": 0.76, "mean_phonon_energy_meV": 76, "huang_rhys_factor": 10.0, "classical_barrier_to_nonradiative_capture_eV": 1.18, "emission_peak_if_radiative_eV": 1.89, "emission_width_at_300_K_eV": 0.6}}}, "DD-RSH-CAM": {"method": {"name": "DD-RSH-CAM supercell at one k-point, with the atoms relaxed from where r²SCAN left them after a search in PBEsol, and corrected for its size, with r²SCAN's changes of energy in a larger supercell of 140 atoms", "program": "Our DFT code, after the semilocal runs in VASP 6.6.1, with our own scripts for the search, the relaxations and the size correction", "known_error": "As it's run here, against 16 measured levels of s and p elements on a site (13 in Si or Ge), this method was 0.10 eV off on average, or 10% of the gap (42% at worst), and mostly too high, where guessing mid-gap is 31% off. That passed our mark. It gave no value for 2 more. The tests of the method as it's run here weren't blind: the calculation, and our rules for which values count, were refined after results on those cases had been seen, though nothing was fitted to them."}, "values": {"host_band_gap_eV": 3.63, "stable_charges": [2, 1, 0], "further_charges_may_be_stable": true, "transition_levels": [{"charges": "+2/+1", "above_valence_band_eV": 3.09, "below_conduction_band_eV": 0.55}, {"charges": "+1/0", "above_valence_band_eV": 3.17, "below_conduction_band_eV": 0.46}], "capture_of_a_carrier": {"charge_before": 1, "captures": "hole", "zero_phonon_line_eV": 3.09, "relaxation_energy_eV": 0.73, "mean_phonon_energy_meV": 77, "huang_rhys_factor": 9.5, "classical_barrier_to_nonradiative_capture_eV": 1.91, "emission_peak_if_radiative_eV": 2.36, "emission_width_at_300_K_eV": 0.59}}}}, "agreement": "The functionals r²SCAN, HSE06 and DD-RSH-CAM agree that this defect can turn positive (a donor level), and that it is stable at a charge of +2, +1 and 0. A level counts here however deep it is, and needn't dope the crystal. Further charges may be stable in each. Of the levels that can be compared, (+2/+1) differs most: r²SCAN, HSE06 and DD-RSH-CAM put it 77%, 83% and 85% of the way up their gaps, and differ by 8% of the gap. These results aren't independent: the hybrids start from r²SCAN's structures and spins, or from each other's, and try no other charge, and r²SCAN takes HSE06's band edges.", "formation_energy_from_the_elements_in_mid_gap": {"about": "The guest comes from its element at 0 K, and any atom that it replaces returns to its own, so no compound limits their chemical potentials. The Fermi level is in the middle of HSE06's gap, and each method has its own lowest charge there. The elements have r²SCAN's structures and magnetic orders in each method, but for weak moments and moves worth under 0.05 eV, and any change that r²SCAN found in a larger supercell is added in each. Unless it's noted otherwise, the r²SCAN and rev-vdW-DF2 values are VASP's, shifted by our DFT code's difference from it on single points in r²SCAN. The HSE06 value comes from the same code and supercells as its levels, with no dispersion forces. The rev-vdW-DF2 value comes from single points in VASP on r²SCAN's structures and spins, at each charge within 0.5 eV of the lowest in r²SCAN. HSE06's and rev-vdW-DF2's formation energies haven't been checked against measurements.", "r²SCAN": {"program": "VASP, shifted towards our DFT code", "charge": 2, "energy_eV": 3.02}, "HSE06": {"program": "our DFT code", "charge": 2, "energy_eV": 2.98, "by_charge_with_fermi_level_at_valence_band_top_eV": {"+2": -0.23, "+1": 2.41, "0": 5.14}}, "rev-vdW-DF2": {"program": "VASP, shifted towards our DFT code", "charge": 2, "energy_eV": 3.11}, "agreement": {"on_the_sign": "they agree", "spread_eV": 0.13, "spread_as_percent_of_the_mean_size": 4}}, "explaining_quantities": {"about": "These are for the first supercell, and the charges that came out stable, except those whose energy is only an estimate. Each functional relaxes from the last one's structure, and stops once it's predicted to gain under 8 meV more (16 in r²SCAN, after its first step), so distances may be a few hundredths of an Å off its own minimum, or still the last one's. One k-point can split bonds that should be equal, by as much as 6% for a soft centre in a narrow gap, and so a splitting of that size doesn't show a real distortion. A guest's move off its site may be false too. Orbitals are Kohn–Sham ones at the supercell's one k-point, which misses the band edges, and count from that functional's own valence-band top with no correction for the cell's charge, so they aren't transition levels. The nearest atoms needn't all be bonded.", "host_band_edges_on_r²SCAN's_structure_with_the_mean_potentials_aligned": {"r²SCAN": {"valence_band_top_eV": 0.0, "conduction_band_bottom_eV": 2.33}, "HSE06": {"valence_band_top_eV": -0.56, "conduction_band_bottom_eV": 2.65}}, "host_static_permittivity_in_r²SCAN_principal_values": [9.6, 9.6, 10.6], "r²SCAN": {"moments_and_shares": "within VASP's atomic spheres", "nearest_atoms_of_the_replaced_atom_Å": {"N": [1.95, 1.95, 1.95, 1.95]}, "by_charge": {"+2": {"no_atom_moved_in_this_functional": true, "nearest_atoms_Å": {"N": [1.99, 1.99, 1.99, 2.0]}, "guest_off_its_site_Å": 0.01, "largest_move_of_a_host_atom_Å": 0.08, "the_cell's_moment_μB": 0, "highest_filled_orbital": {"eV": -0.26, "percent_on_the_guest": 0}, "lowest_empty_orbital": {"eV": 2.61, "percent_on_the_guest": 16}}, "+1": {"nearest_atoms_Å": {"N": [2.08, 2.08, 2.08, 2.12]}, "guest_off_its_site_Å": 0.02, "largest_move_of_a_host_atom_Å": 0.18, "the_cell's_moment_μB": 1, "moment_on_the_guest_μB": 0.12, "highest_filled_orbital": {"eV": 2.05, "percent_on_the_guest": 22}, "lowest_empty_orbital": {"eV": 2.74, "percent_on_the_guest": 16}}, "0": {"nearest_atoms_Å": {"N": [2.1, 2.1, 2.1, 2.67]}, "guest_off_its_site_Å": 0.08, "largest_move_of_a_host_atom_Å": 0.8, "the_cell's_moment_μB": 0, "highest_filled_orbital": {"eV": 1.4, "percent_on_the_guest": 18}, "lowest_empty_orbital": {"eV": 3.35, "percent_on_the_guest": 4}}}}, "HSE06": {"moments_and_shares": "Hirshfeld's and Voronoi's, in our DFT code", "nearest_atoms_of_the_replaced_atom_Å": {"N": [1.95, 1.95, 1.95, 1.95]}, "by_charge": {"+2": {"nearest_atoms_Å": {"N": [1.97, 1.97, 1.98, 1.99]}, "guest_off_its_site_Å": 0.02, "largest_move_of_a_host_atom_Å": 0.08, "the_cell's_moment_μB": 0, "highest_filled_orbital": {"eV": -0.3, "percent_on_the_guest": 0}, "lowest_empty_orbital": {"eV": 3.62, "percent_on_the_guest": 14}}, "+1": {"nearest_atoms_Å": {"N": [2.06, 2.06, 2.07, 2.11]}, "guest_off_its_site_Å": 0.02, "largest_move_of_a_host_atom_Å": 0.18, "the_cell's_moment_μB": 1, "moment_on_the_guest_μB": 0.2, "highest_filled_orbital": {"eV": 2.39, "percent_on_the_guest": 23}, "lowest_empty_orbital": {"eV": 3.64, "percent_on_the_guest": 16}}, "0": {"nearest_atoms_Å": {"N": [2.08, 2.08, 2.08, 2.67]}, "guest_off_its_site_Å": 0.08, "largest_move_of_a_host_atom_Å": 0.8, "the_cell's_moment_μB": 0, "highest_filled_orbital": {"eV": 1.52, "percent_on_the_guest": 20}, "lowest_empty_orbital": {"eV": 4.22, "percent_on_the_guest": 6}}}}, "DD-RSH-CAM": {"moments_and_shares": "Hirshfeld's and Voronoi's, in our DFT code", "nearest_atoms_of_the_replaced_atom_Å": {"N": [1.95, 1.95, 1.95, 1.95]}, "by_charge": {"+2": {"nearest_atoms_Å": {"N": [1.97, 1.97, 1.97, 1.99]}, "guest_off_its_site_Å": 0.02, "largest_move_of_a_host_atom_Å": 0.08, "the_cell's_moment_μB": 0, "highest_filled_orbital": {"eV": -0.32, "percent_on_the_guest": 0}, "lowest_empty_orbital": {"eV": 4.22, "percent_on_the_guest": 12}}, "+1": {"nearest_atoms_Å": {"N": [2.05, 2.05, 2.06, 2.11]}, "guest_off_its_site_Å": 0.02, "largest_move_of_a_host_atom_Å": 0.17, "the_cell's_moment_μB": 1, "moment_on_the_guest_μB": 0.18, "highest_filled_orbital": {"eV": 2.58, "percent_on_the_guest": 23}, "lowest_empty_orbital": {"eV": 4.29, "percent_on_the_guest": 13}}, "0": {"nearest_atoms_Å": {"N": [2.06, 2.06, 2.07, 2.69]}, "guest_off_its_site_Å": 0.06, "largest_move_of_a_host_atom_Å": 0.8, "the_cell's_moment_μB": 0, "highest_filled_orbital": {"eV": 1.66, "percent_on_the_guest": 21}, "lowest_empty_orbital": {"eV": 4.76, "percent_on_the_guest": 5}}}}}, "structure": {"host": {"relaxed_in": "r²SCAN", "relaxed_by": "our DFT code", "cell": {"a": 3.184, "c": 5.184}, "sites": [["Ga", "2b", "1/3", "2/3", 0], ["N", "2b", "1/3", "2/3", 0.3768]], "starting_structure": "a calculated one from the Materials Project"}, "defect_in_r²SCAN": {"supercell_vectors_Å": [[9.552, 0.0, 0.0], [4.776, 8.272, 0.0], [0.0, 0.0, 10.369]], "the_16_nearest_atoms_from_the_guest_by_charge_Å": {"+2": [["N", -1.62, -0.94, -0.65], ["N", 1.62, -0.95, -0.65], ["N", -0.01, 1.88, -0.65], ["N", -0.01, -0.01, 2.0], ["N", -0.01, -0.01, -3.19], ["Ga", 1.63, 2.79, 0.02], ["Ga", 3.24, 0.01, 0.02], ["Ga", -3.24, 0.02, 0.02], ["Ga", -1.64, 2.79, 0.03], ["Ga", -1.6, -2.82, 0.02], ["Ga", 1.6, -2.82, 0.03], ["Ga", -0.01, 1.86, -2.66], ["Ga", 1.61, -0.94, -2.66], ["Ga", -0.01, 1.89, 2.64], ["Ga", 1.63, -0.96, 2.64], ["Ga", -1.62, -0.94, -2.66]], "+1": [["N", 1.69, -0.97, -0.72], ["N", 0.01, 1.95, -0.72], ["N", -1.69, -0.97, -0.73], ["N", 0.0, 0.01, 2.12], ["Ga", -1.6, -2.8, -0.01], ["Ga", 1.61, -2.8, -0.01], ["Ga", -3.23, 0.02, -0.01], ["Ga", -1.62, 2.8, -0.01], ["Ga", 3.24, 0.02, -0.01], ["N", 0.0, 0.0, -3.24], ["Ga", 1.63, 2.8, -0.01], ["Ga", -1.63, -0.94, 2.63], ["Ga", 1.64, -0.94, 2.64], ["Ga", 0.0, 1.9, 2.64], ["Ga", 1.62, -0.93, -2.69], ["Ga", 0.0, 1.87, -2.69]], "0": [["N", -1.67, -0.95, -0.85], ["N", -0.01, 1.92, -0.84], ["N", 1.66, -0.95, -0.85], ["N", -0.01, 0.01, 2.67], ["Ga", 1.6, -2.76, -0.09], ["Ga", -1.61, -2.76, -0.09], ["Ga", 3.2, 0.01, -0.09], ["Ga", 1.59, 2.78, -0.09], ["Ga", -3.21, 0.01, -0.09], ["Ga", -1.61, 2.78, -0.08], ["Ga", 1.63, -0.94, 2.63], ["Ga", -1.65, -0.94, 2.63], ["Ga", -0.01, 1.9, 2.63], ["Ga", 1.58, -0.91, -2.8], ["Ga", -0.01, 1.84, -2.79], ["Ga", -1.6, -0.91, -2.8]]}}}, "notes": {"on all the methods": ["Charges from +2 to 0 were calculated, in a supercell of 72 atoms whose images lie 9.6 Å apart. There, at one mean-value k-point, away from Γ, VASP relaxed 34 defect structures with PBEsol, and then, with r²SCAN, the best at each charge that the defect held. A relaxation stops, often at its first step in the second functional, once it is predicted to gain under 4 meV more in the first or 8 meV in the second (16 after its first step), and that gain is counted. One that runs out of steps may have up to 50 meV left. The size correction (after Kumagai and Oba) uses a static permittivity of 9.6 to 10.6 by axis. Of the structures in PBEsol, 20 began from random distortions, at charges of +2, +1 and 0. Where PBEsol left other forms near the best there, the lowest few were relaxed in r²SCAN too. Last, three in PBEsol began from the best structure of a nearby charge. That stage found no clearly lower state that is counted.", "No run was made at a negative charge, since the search stops where PBEsol shows no level of the defect's own for more electrons, so such a state isn't ruled out.", "Only the nearest neighbours are listed, so longer bonds may be left out.", "Every value leaves out spin–orbit coupling, which in r²SCAN hardly changes the host's gap.", "The host was relaxed with its symmetry kept. On a coarser k-mesh that both codes took, VASP's gap with the supercell's PAW files differs from our DFT code's in HSE06 by −0.009 eV (−0.3%), and in DD-RSH-CAM by −0.003 eV (−0.1%).", "DD-RSH-CAM's share of exact exchange comes from the electronic permittivity in r²SCAN, and wasn't made self-consistent. Fitted to the screening in the random-phase approximation on r²SCAN's bands, its inverse range is 1.44 Å⁻¹.", "The search can still miss a lower structure. In 91 settled defects of a random sample, twelve further random starting structures at each charge that they held lowered the least energy at some Fermi level by over 0.1 eV in 11, in r²SCAN's first supercell. The median of those falls was 0.4 eV (17% of the gap), and the largest 1.9 eV. Counting unstable charges too, 27 of 424 states fell by over 0.1 eV. This record's values include no such further random structures.", "To scale any error here, 0.1 eV is 3.1% of this crystal's gap in HSE06. The tests and other runs of ours that the methods' notes cite mostly used earlier builds of the programs."], "on r²SCAN": ["Aligned by the mean electrostatic potential, HSE06's valence-band top lies 0.56 eV below r²SCAN's, and its conduction-band bottom 0.32 eV above r²SCAN's, whose gap is 2.33 eV with the supercell's settings. Unless it is said below, a deep level stays put while those edges move, so its depth changes by that edge's shift.", "With r²SCAN, VASP also relaxed the states that are stable or nearly so in a larger supercell, of 140 atoms whose images lie 12.2 Å apart, and corrected them likewise. That changed their energies by −0.10 eV at +2, −0.03 eV at +1 and +0.03 eV at 0. The results include those changes, while the structures and the relaxation that follows a capture are the first cell's. Any other charge takes the change of the nearest one that was repeated. Counting from the valence-band top, the first cell alone gave (+2/+1) at 2.40 eV; (+1/0) at 2.73 eV.", "At a charge of +2, it has 4 N at 1.99 Å, where Ga had 4 N at 1.95 Å. At a charge of +1, with one unpaired electron and 84% of the atoms' spin on four N and one Sb, it has 4 N at 2.08 to 2.12 Å, where Ga had 4 N at 1.95 Å. At a charge of 0, it has 3 N at 2.10 Å, where Ga had 4 N at 1.95 Å (of which 1 N is now 2.67 Å away), and one N atom has moved 0.8 Å away from the defect's site.", "At a charge of +1 the defect can capture a hole from the valence-band top, which frees 2.47 eV. The atoms then move, by 1.0 amu^½ Å in mass-weighted distance, and give 0.64 eV to phonons, so the emission peaks at 1.82 eV. Of that relaxation, 0.15 eV is the correction for the cell's size, mostly for the ions' polarisation beyond it. The motion and its forces are only those within the cell. By the forces that set off that motion, the phonons' mean energy is 75 meV, and so the Huang–Rhys factor is 8.6. That makes the band 0.52 eV wide at half its height in the cold, and 0.55 eV at 300 K. The two states' parabolas cross 1.3 eV up, which is the classical barrier to capture without light. Any error in HSE06's gap passes into these energies. Stiff modes rule the phonons' mean energy, so the Huang–Rhys factor is a lower bound. In our tests of an earlier version of this method in GaN, emission peaks were 0.15 to 0.9 eV too low, or 4 to 26% of its gap.", "N₂ is taken as no richer than at 1000 K and 1 bar, and all else is at 0 K. With the Fermi level less than 0.13 eV above the valence-band top its energy is below zero, so it would form until it had pushed the Fermi level back.", "HSE06 often makes so wide a gap too narrow, by a few tenths of an eV or, in the widest, by over 2 eV, so levels may lie further from one edge or both than is given, and one just inside the true gap may be missed. The edges' error also passes into the formation energies of charged states, and of those with a shallow or localised carrier.", "The chemical potentials rest on energies at 0 K in r²SCAN, by our DFT code, of the elements, the host and any competing phases, each relaxed within its symmetry and searched for lower magnetic states in small cells. Those phases were picked from lists of known and predicted crystals by earlier calculations and learned potentials' estimates, so one may have been missed. Unmeasured cells that seem to be only the host with a little of the guest weren't counted."], "on HSE06": ["Our DFT code then relaxed the perfect cell and three of the defect's structures in HSE06, on the same lattice. The perfect cell's atoms hardly moved. The valence-band top and the gap of 3.21 eV are HSE06's by our DFT code for the crystal's own cell, whose atoms were relaxed likewise, but on a k-mesh and with its symmetry kept. That hardly changed the gap.", "At each structure's end our DFT code searched for a lower electronic state, with the net spin free. The atoms were held in that search, so it can miss a state that is lower only once they have moved. For the states that count it found none more than 0.03 eV lower.", "With r²SCAN, VASP also relaxed the states that are stable or nearly so in a larger supercell, of 140 atoms whose images lie 12.2 Å apart, and corrected them likewise. That changed their energies by −0.10 eV at +2, −0.03 eV at +1 and +0.03 eV at 0. HSE06 wasn't run in that cell, and its energies at those charges are given the same changes. Any other charge takes the change of the nearest one that was repeated.", "As the Fermi level rises through the gap, the defect's charge goes from +2 to +1, then 0. (+2/+1) lies 2.65 eV above the valence-band top and 0.56 eV below the conduction-band bottom. (+1/0) lies 2.73 eV above the valence-band top and 0.48 eV below the conduction-band bottom. No negative state was found to be stable in the gap.", "Counting from the valence-band top, the study from r²SCAN's energies, in the same gap, has (+2/+1) at 2.47 eV; (+1/0) at 2.80 eV.", "At a charge of +2, it has 4 N at 1.98 Å, where Ga had 4 N at 1.95 Å. At a charge of +1, with one unpaired electron and 76% of the atoms' spin on one Sb and four N, it has 4 N at 2.06 to 2.11 Å, where Ga had 4 N at 1.95 Å. At a charge of 0, it has 3 N at 2.08 Å, where Ga had 4 N at 1.95 Å (of which 1 N is now 2.67 Å away), and one N atom has moved 0.8 Å away from the defect's site.", "The defect's own relaxation in HSE06 gained 0.01 eV at +2, 0.01 eV at +1 and 0.02 eV at 0.", "At a charge of +1 the defect can capture a hole from the valence-band top, which frees 2.65 eV. The atoms then move, by 1.1 amu^½ Å in mass-weighted distance, and give 0.76 eV to phonons, so the emission peaks at 1.89 eV. Of that relaxation, 0.19 eV is the correction for the cell's size, mostly for the ions' polarisation beyond it. The motion and its forces are only those within the cell. By the forces that set off that motion, the phonons' mean energy is 76 meV, and so the Huang–Rhys factor is 10. That makes the band 0.57 eV wide at half its height in the cold, and 0.60 eV at 300 K. The two states' parabolas cross 1.2 eV up, which is the classical barrier to capture without light. Any error in HSE06's gap passes into these energies. Stiff modes rule the phonons' mean energy, so the Huang–Rhys factor is a lower bound. This hybrid's light, as it's calculated here, wasn't checked against measurement.", "The charge +1 is stable by only 0.04 eV, which is within this method's error, so it may not be stable at all. HSE06 often makes so wide a gap too narrow, by a few tenths of an eV or, in the widest, by over 2 eV, so levels may lie further from one edge or both than is given, and one just inside the true gap may be missed."], "on DD-RSH-CAM": ["Our DFT code then relaxed the perfect cell and three of the defect's structures in DD-RSH-CAM, on the same lattice. The perfect cell's atoms hardly moved. The valence-band top and the gap of 3.63 eV are DD-RSH-CAM's by our DFT code for the crystal's own cell, whose atoms were relaxed likewise, but on a k-mesh and with its symmetry kept. That hardly changed the gap. DD-RSH-CAM's share of exact exchange falls from 100% at short range to 18% at long range, which is the inverse of the crystal's electronic permittivity, and is half way between at 0.3 Å.", "At each structure's end our DFT code searched for a lower electronic state, with the net spin free. The atoms were held in that search, so it can miss a state that is lower only once they have moved. For the states that count it found none more than 0.03 eV lower.", "With r²SCAN, VASP also relaxed the states that are stable or nearly so in a larger supercell, of 140 atoms whose images lie 12.2 Å apart, and corrected them likewise. That changed their energies by −0.10 eV at +2, −0.03 eV at +1 and +0.03 eV at 0. DD-RSH-CAM wasn't run in that cell, and its energies at those charges are given the same changes. Any other charge takes the change of the nearest one that was repeated.", "As the Fermi level rises through the gap, the defect's charge goes from +2 to +1, then 0. (+2/+1) lies 3.09 eV above the valence-band top and 0.55 eV below the conduction-band bottom. (+1/0) lies 3.17 eV above the valence-band top and 0.46 eV below the conduction-band bottom. No negative state was found to be stable in the gap.", "Counting from the valence-band top, the study from r²SCAN's energies, in HSE06's gap of 3.2 eV, has (+2/+1) at 2.47 eV; (+1/0) at 2.80 eV. That puts (+2/+1) 0.75 eV and (+1/0) 0.42 eV below HSE06's conduction-band bottom.", "At a charge of +2, it has 4 N at 1.97 Å, where Ga had 4 N at 1.95 Å. At a charge of +1, with one unpaired electron and 74% of the atoms' spin on four N and one Sb, it has 4 N at 2.05 to 2.11 Å, where Ga had 4 N at 1.95 Å. At a charge of 0, it has 3 N at 2.06 Å, where Ga had 4 N at 1.95 Å (of which 1 N is now 2.69 Å away), and one N atom has moved 0.8 Å away from the defect's site.", "The defect's own relaxation in DD-RSH-CAM gained 0.01 eV at +2, 0.01 eV at +1 and 0.03 eV at 0.", "At a charge of +1 the defect can capture a hole from the valence-band top, which frees 3.09 eV. The atoms then move, by 1.1 amu^½ Å in mass-weighted distance, and give 0.73 eV to phonons, so the emission peaks at 2.36 eV. Of that relaxation, 0.19 eV is the correction for the cell's size, mostly for the ions' polarisation beyond it. The motion and its forces are only those within the cell. By the forces that set off that motion, the phonons' mean energy is 77 meV, and so the Huang–Rhys factor is 9.5. That makes the band 0.56 eV wide at half its height in the cold, and 0.59 eV at 300 K. The two states' parabolas cross 1.9 eV up, which is the classical barrier to capture without light. Any error in DD-RSH-CAM's gap passes into these energies. Stiff modes rule the phonons' mean energy, so the Huang–Rhys factor is a lower bound. This hybrid's light, as it's calculated here, wasn't checked against measurement.", "The charge +1 is stable by only 0.04 eV, which is within this method's error, so it may not be stable at all."]}, "run_times": ["HSE06 single point, with a search for lower states, in our DFT code (72 atoms): 183 s on 8 vCPUs (AMD EPYC).", "HSE06 relaxation, with a search for lower states, in our DFT code (72 atoms): 93 s on 8 vCPUs (AMD EPYC).", "HSE06 band edges of the host in our DFT code (4 atoms): 6 s on 16 vCPUs (AMD EPYC).", "HSE06 relaxation of the host's own cell in our DFT code (4 atoms): 14 s on 8 vCPUs (Intel Xeon).", "HSE06 band edges of the host in our DFT code (4 atoms): 13 s on 8 vCPUs (AMD EPYC).", "HSE06 relaxation, with a search for lower states, in our DFT code, 3 runs (72 atoms): 13 to 21 s each on one H200.", "DD-RSH-CAM single point, with a search for lower states, in our DFT code (72 atoms): 326 s on 8 vCPUs (AMD EPYC).", "DD-RSH-CAM relaxation, with a search for lower states, in our DFT code (72 atoms): 157 s on 8 vCPUs (AMD EPYC).", "DD-RSH-CAM band edges of the host in our DFT code (4 atoms): 7 s on 16 vCPUs (AMD EPYC).", "DD-RSH-CAM relaxation of the host's own cell in our DFT code (4 atoms): 15 s on 8 vCPUs (AMD EPYC).", "DD-RSH-CAM band edges of the host in our DFT code (4 atoms): 21 s on 8 vCPUs (Intel Xeon).", "DD-RSH-CAM relaxation, with a search for lower states, in our DFT code, 3 runs (72 atoms): 27 to 38 s each on one H200.", "HSE06 single point, with a search for lower states, in our DFT code (72 atoms): 11 s on one H200.", "DD-RSH-CAM single point, with a search for lower states, in our DFT code (72 atoms): 16 s on one H200.", "HSE06 single point of a reference in our DFT code, 2 runs (2 to 4 atoms): 38 to 39 s each on 8 vCPUs (AMD EPYC).", "r²SCAN single point, with a search for lower states, in our DFT code, 4 runs (72 atoms): 30 to 68 s each on 8 vCPUs (AMD EPYC).", "r²SCAN single point of a reference in our DFT code, 2 runs (2 to 4 atoms): 4 to 6 s each on 8 vCPUs (AMD EPYC).", "G₀W₀ of the host in our DFT code (4 atoms): 4 s on 32 vCPUs (AMD EPYC).", "G₀W₀ of a doped supercell in our DFT code, 2 runs (72 atoms): 95 to 194 s each on 16 vCPUs (Intel Xeon)."]}